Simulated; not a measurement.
{"material": "amorphous Ta₆₄Mg₃₆ oxide", "family": "amorphous high-κ oxides", "design": {"base": "Ta", "second": "Mg", "second_percent": 36, "third": null, "third_percent": 0, "fourth": null, "fourth_percent": 0, "nitrogen": 0}, "nominal_atomic_percent": {"Mg": 12.16, "O": 66.22, "Ta": 21.62}, "method": "One cell of this glass, which learned potentials quenched from the melt and DFT then relaxed. One cell's values scatter about the glass's. Springs kept the hot anions from pairing. So fast a quench leaves more disorder than a real glass has, and the composition may really crystallise or unmix. VASP then calculated the cells in r²SCAN+rVV10 at one k-point, without spin. A learned potential proposes how the ions follow a strain or a field, and directions in which it slides are pinned. That can leave one cell's modulus a fifth too high. The moduli are Voigt's averages, an upper bound. Neighbours are counted within 1.32 times the cation's usual distance to its three nearest anions, and their means are over the cations. The mean bond length averages each kind of bond's median. The formation energy is from the elements' crystals and molecules, with no correction. The electrons' responses are plain r²SCAN's. The spectrum is of independent electrons on a finer mesh, with the empty bands raised by HSE06's shift. Tauc's line is fitted where α is 30,000 to 200,000 per cm, and no gap is given where it ends well below the cells' lowest transitions. The index is at 633 nm, from ε∞ in a finite field, with that spectrum's dispersion.", "check_against_measurements": {"summary": "Against measurements on dense films and bulk glasses of oxides and oxynitrides, this method's mean error, and its root-mean-square error in a change, were: density 1% low and 5% (45 cases); Young's modulus 18% low and 21% (29 cases); index 1% high and 3% (34 cases); dielectric constant κ 3% low and 37% (76 cases); Tauc gap 13% low and 23% (31 cases, and 1 with no value). Over amorphous materials of all sorts, they were 1% high and 2% for 50 bond lengths, and 1% high and 13% for 53 coordination numbers. No formation energy or thermal conductivity was compared.", "properties": {"density": {"bar": "met", "least_change_taken_as_resolved": "12%"}, "Young's modulus": {"bar": "missed, with an error in a change of 21% (23% among films), against a bar of 11% and 64% for predicting no change", "least_change_taken_as_resolved": "26%"}, "refractive index": {"bar": "missed, with an error in a change of 4.1% among films, against a bar of 3.5% and 19% for predicting no change", "least_change_taken_as_resolved": "7%"}, "dielectric constant κ": {"bar": "missed, with an error in a change of 37% (45% among films), against a bar of 15% and 90% for predicting no change", "least_change_taken_as_resolved": "57%"}, "Tauc gap": {"bar": "missed, with an error in a change of 23%, against a bar of 9% and 39% for predicting no change", "least_change_taken_as_resolved": "26%"}, "mean bond length": {"bar": "missed, with an error in a change of 2.7% among films, against a bar of 2% and 22% for predicting no change", "least_change_taken_as_resolved": "4%"}, "mean coordination number": {"bar": "missed, with an error in a change of 13% (15% among films), against a bar of 10% and 69% for predicting no change", "least_change_taken_as_resolved": "17%"}}}, "atoms_in_the_cell": {"Mg": 12, "O": 67, "Ta": 22}, "density_g_per_cm3": 6.732, "youngs_modulus_gpa": 99.416, "mean_coordination": 5.412, "mean_bond_length_angstrom": 1.99, "formation_energy_ev_per_atom": -3.035, "static_dielectric_constant": 16.346, "refractive_index": 1.988, "tauc_gap_ev": 4.731, "bulk_modulus_gpa": 77.319, "shear_modulus_gpa": 38.662, "electronic_dielectric_constant": 3.812, "hse06_gap_between_levels_at_gamma_ev": 4.914, "failures": [], "structure_from_the_learned_potential": {"cubic_cell_side_angstrom": 11.032, "positions_angstrom": {"Mg": [[1.233, 3.106, 1.932], [1.403, 10.571, 8.788], [10.437, 5.108, 6.932], [5.114, 1.856, 8.552], [3.613, 0.744, 6.347], [2.456, 10.954, 0.944], [0.697, 8.541, 6.161], [5.645, 9.871, 2.105], [9.016, 2.944, 4.461], [1.755, 5.885, 5.063], [3.938, 4.029, 5.56], [2.246, 4.451, 10.415]], "O": [[3.476, 2.363, 7.502], [1.327, 10.614, 2.564], [2.708, 4.185, 1.221], [5.606, 0.746, 6.908], [7.457, 10.373, 1.318], [10.601, 2.975, 7.125], [4.501, 8.306, 10.49], [6.679, 6.703, 7.073], [2.292, 1.926, 3.325], [8.675, 9.361, 10.25], [10.662, 1.802, 4.022], [0.241, 9.866, 4.631], [2.241, 7.981, 4.932], [4.952, 3.067, 10.115], [3.166, 10.854, 4.601], [2.454, 9.745, 10.404], [0.114, 7.213, 3.636], [5.635, 4.134, 6.461], [4.087, 8.794, 2.705], [3.105, 5.06, 3.823], [1.486, 8.267, 1.376], [9.815, 1.391, 1.054], [8.79, 6.777, 2.276], [7.677, 7.564, 4.954], [9.462, 2.414, 9.521], [8.474, 4.559, 10.903], [5.193, 8.597, 5.418], [4.865, 0.189, 9.619], [1.813, 4.404, 8.482], [1.215, 1.638, 8.921], [8.281, 4.908, 3.79], [0.868, 6.602, 6.844], [7.888, 1.629, 3.421], [10.655, 4.956, 4.964], [7.091, 3.035, 8.643], [9.743, 7.145, 0.1], [1.45, 1.573, 0.662], [7.33, 10.257, 5.589], [10.85, 4.508, 2.141], [10.73, 10.931, 9.907], [10.068, 5.546, 8.803], [1.934, 3.946, 5.874], [8.481, 8.76, 7.528], [6.947, 7.428, 10.881], [4.788, 3.113, 2.485], [1.283, 6.321, 10.487], [7.065, 2.18, 0.661], [4.215, 0.325, 1.666], [6.838, 8.17, 2.288], [7.969, 2.074, 5.943], [1.509, 1.161, 6.076], [3.515, 5.946, 6.607], [9.794, 9.267, 1.989], [2.574, 7.959, 8.77], [8.858, 0.509, 7.872], [3.728, 5.892, 9.616], [5.771, 5.001, 0.799], [5.681, 0.166, 3.687], [0.321, 3.743, 10.741], [5.537, 5.852, 3.371], [3.053, 10.362, 7.659], [6.292, 5.353, 9.374], [4.737, 2.083, 4.955], [8.528, 4.395, 6.953], [3.813, 6.592, 1.054], [0.077, 9.476, 7.778], [5.679, 9.016, 7.991]], "Ta": [[4.083, 4.921, 2.27], [8.882, 2.457, 7.755], [4.211, 9.681, 8.992], [6.603, 3.652, 10.578], [3.697, 9.025, 4.437], [6.863, 8.573, 6.514], [7.19, 6.667, 3.429], [6.812, 4.933, 7.52], [9.487, 9.948, 8.639], [0.356, 8.948, 2.79], [0.03, 1.734, 10.472], [1.017, 0.678, 4.288], [2.499, 7.703, 10.884], [10.06, 5.615, 3.334], [8.124, 1.042, 1.675], [8.37, 8.306, 0.805], [1.656, 2.783, 7.293], [6.549, 0.904, 5.33], [2.408, 6.209, 7.984], [4.188, 1.473, 3.167], [5.305, 6.505, 10.644], [10.137, 5.336, 10.563]]}}, "structure_relaxed_by_dft": {"cubic_cell_side_angstrom": 10.965, "positions_angstrom": {"Mg": [[1.219, 3.084, 1.941], [1.412, 10.506, 8.737], [10.351, 5.053, 6.851], [5.085, 1.888, 8.51], [3.622, 0.753, 6.307], [2.452, 10.873, 0.943], [0.662, 8.476, 6.109], [5.632, 9.841, 2.041], [9.015, 2.99, 4.524], [1.819, 5.905, 5.007], [3.87, 3.977, 5.557], [2.256, 4.4, 10.338]], "O": [[3.471, 2.394, 7.415], [1.34, 10.503, 2.559], [2.661, 4.186, 1.222], [5.59, 0.767, 6.873], [7.458, 10.329, 1.321], [10.528, 2.954, 7.141], [4.479, 8.267, 10.402], [6.583, 6.656, 6.981], [2.266, 1.925, 3.308], [8.608, 9.33, 10.199], [10.57, 1.758, 3.994], [0.225, 9.791, 4.626], [2.219, 7.964, 4.807], [4.882, 3.072, 10.102], [3.168, 10.807, 4.554], [2.443, 9.681, 10.344], [0.096, 7.071, 3.707], [5.581, 4.06, 6.415], [4.054, 8.782, 2.605], [3.068, 4.975, 3.811], [1.465, 8.144, 1.383], [9.809, 1.41, 1.119], [8.708, 6.715, 2.232], [7.746, 7.515, 4.924], [9.37, 2.354, 9.534], [8.404, 4.554, 10.792], [5.221, 8.514, 5.303], [4.894, 0.216, 9.584], [1.798, 4.378, 8.429], [1.239, 1.623, 8.872], [8.094, 4.876, 3.692], [0.83, 6.541, 6.721], [7.824, 1.664, 3.476], [10.344, 4.678, 4.892], [7.012, 2.992, 8.627], [9.712, 7.131, 0.092], [1.483, 1.569, 0.671], [7.326, 10.213, 5.55], [10.754, 4.484, 2.061], [10.698, 10.836, 9.872], [10.029, 5.552, 8.712], [1.834, 3.967, 5.834], [8.48, 8.637, 7.485], [6.92, 7.396, 10.82], [4.798, 3.108, 2.461], [1.248, 6.265, 10.4], [7.047, 2.167, 0.712], [4.212, 0.344, 1.618], [6.811, 8.166, 2.279], [7.951, 2.069, 5.95], [1.502, 1.139, 6.044], [3.497, 5.934, 6.533], [9.761, 9.183, 2.036], [2.534, 7.92, 8.686], [8.791, 0.48, 7.837], [3.662, 5.892, 9.57], [5.763, 4.999, 0.844], [5.654, 0.148, 3.65], [0.326, 3.713, 10.641], [5.408, 5.928, 3.378], [3.056, 10.322, 7.61], [6.212, 5.323, 9.322], [4.714, 2.071, 4.913], [8.457, 4.365, 6.971], [3.79, 6.568, 1.046], [0.115, 9.417, 7.722], [5.678, 8.996, 7.895]], "Ta": [[4.062, 4.891, 2.257], [8.795, 2.431, 7.763], [4.233, 9.653, 8.93], [6.56, 3.627, 10.564], [3.718, 8.986, 4.352], [6.883, 8.522, 6.442], [7.114, 6.637, 3.422], [6.727, 4.905, 7.478], [9.453, 9.868, 8.592], [0.394, 8.826, 2.824], [0.042, 1.714, 10.434], [1.006, 0.651, 4.258], [2.487, 7.641, 10.785], [9.937, 5.539, 3.29], [8.117, 1.053, 1.74], [8.333, 8.286, 0.832], [1.621, 2.755, 7.24], [6.532, 0.93, 5.283], [2.367, 6.171, 7.911], [4.163, 1.462, 3.133], [5.29, 6.482, 10.593], [10.094, 5.332, 10.475]]}}, "run_times": ["melt and quench on the learned potential PET-MAD-S 1.6 (with VASP's single points, to correct its pressure), 6 runs (101 to 103 atoms): 6,118 to 8,147 s each on 4 vCPUs (AMD EPYC).", "r²SCAN+rVV10 relaxation in VASP, 6 runs (101 to 103 atoms): 439 to 1,358 s each on 16 vCPUs (AMD EPYC, Intel Xeon).", "r²SCAN response to a field in VASP, 4 runs (101 to 103 atoms): 1,287 to 2,538 s each on 16 vCPUs (AMD EPYC, Intel Xeon).", "r²SCAN+rVV10 force constants in VASP, 4 runs (101 to 103 atoms): 582 to 754 s each on 16 vCPUs (AMD EPYC).", "r²SCAN+rVV10 elastic constants in VASP, 6 runs (101 to 103 atoms): 804 to 1,239 s each on 16 vCPUs (AMD EPYC, Intel Xeon).", "HSE06 levels in VASP, 4 runs (101 to 103 atoms): 125 to 303 s each on 16 vCPUs (AMD EPYC, Intel Xeon).", "r²SCAN optical spectrum in VASP, 4 runs (101 to 103 atoms): 429 to 816 s each on 16 vCPUs (AMD EPYC, Intel Xeon)."]}